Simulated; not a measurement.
{"formula": "CuBr", "space_group": "P4/nmm", "property": "band gap under pressure", "method": {"name": "r²SCAN+rVV10, from cells of slightly less and more volume with the shape and atoms relaxed, at 0 K", "program": "dft", "known_error": "In our tests of r²SCAN on nine mostly stiff crystals without moments, the gap's dE/d ln V was on average 1.0 eV from the measured one and its dE/dP 7 meV per GPa, though a soft crystal's error per GPa can be many times that."}, "notes": ["Its molecules, chains or layers are only weakly bound to one another, so the modulus, and any slope per GPa, is rough.", "The remaining notes are on the crystal's structure and ground state.", "Another structure of this formula, one from Alexandria in space group I4/m, lies 29 meV per atom below the crystal.", "r²SCAN binds monovalent Cu in halides too weakly against divalent Cu and the metal, by 0.3 to 0.5 eV for each Cu atom in our tests against measurement. So it makes the real CuCl, CuBr and CuI unstable, and halides with less Cu too stable.", "r²SCAN+rVV10 puts Cu's and Ag's filled d levels too high, so such a compound's gap is typically 1 to 2 eV too narrow, and can close."], "caution": "Some of these results are doubtful; see the notes after them.", "values": {"gap_slope_with_pressure_meV_per_GPa": -21.5, "gap_slope_with_log_volume_eV": 0.49, "least_direct_gap_slope_with_log_volume_eV": 0.49, "hydrostatic_bulk_modulus_GPa": 22.8}, "measured": ["Measured on CuBr (F-43m): bulk modulus 36.6 GPa (powder, high-pressure neutron diffraction).", "Measured on CuBr (F-43m): bulk modulus 38.7 GPa."], "structure": {"origin_choice": 2, "cell": {"a": 3.821, "c": 5.845}, "sites": [["Cu", "2a", 0.75, 0.25, 0], ["Br", "2c", 0.25, 0.25, 0.2744]], "relaxed_in": "r²SCAN+rVV10", "starting_structure": "a calculated one from the Materials Project"}, "ground_state": {"method": "r²SCAN+rVV10", "program": "dft", "energy_above_hull_meV_per_atom": 50, "band_gap_eV": 1.32, "magnetic_order": "none"}, "notes_on_the_results": {"notes": ["With 2% less and more volume (steps of 0.02 in ln V), and the shape and atoms relaxed, the pressure changes by +0.50 and −0.42 GPa, which is a bulk modulus of 22.8 GPa. Each 1% of volume changes a by 0.15% and c by 0.71%.", "The r²SCAN+rVV10 gap changes by −10 meV when squeezed and by +10 meV when stretched, so dE/d ln V is 0.49 eV and dE/dP is −21.5 meV per GPa.", "The gap stays direct, so the least direct gap has nearly the same slope.", "A slope of under 1 eV in the volume is within the method's error, so even its sign is unsure."]}, "run_times": {"this_property": ["r²SCAN+rVV10 relaxation in a fixed cell, 5 runs (4 atoms, 490 k-points): from 7 s (1 step) to 10 s (3 steps) on 4 vCPUs (AMD EPYC), summing to 42 s.", "r²SCAN+rVV10 single point with band energies, 3 runs (4 atoms, 100 k-points): from 5 s (bands at 45 k-points) to 6 s (bands at 43 k-points) on 4 vCPUs (AMD EPYC), summing to 17 s.", "Together these used 3.9 vCPU-minutes."]}}